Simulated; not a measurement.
{"material": "amorphous Sn₄₁Al₂₆In₁₈Zn₁₅ oxide", "nominal_atomic_percent": {"Al": 9.89, "In": 6.84, "O": 61.98, "Sn": 15.59, "Zn": 5.7}, "how_its_cells_were_made": "The learned potential PET-MAD-S 1.6 cooled 6 melts of about 100 atoms (starting temperature 3400 to 3900 K) at 75 to 87 K/ps, with its pressure corrected to DFT's, to 45% of their starting temperature, and then to 300 K in a few ps. VASP, in r²SCAN+rVV10 without spin, then relaxed each glass's atoms and volume at 0 K. Springs kept the hot anions from pairing. So fast a quench leaves more disorder than a real glass has, and the composition may really crystallise or unmix.", "cell": "Number 6 of 6. One cell's values scatter about the glass's.", "atoms_in_the_cell": {"Al": 9, "In": 7, "O": 60, "Sn": 15, "Zn": 6}, "structure": {"method": "A learned potential's quench, last relaxed in r²SCAN+rVV10 by our DFT code.", "cubic_cell_side_angstrom": 10.769, "positions_angstrom": {"Al": [[3.67, 10.36, 9.56], [6.92, 2.84, 0.65], [2.59, 9.12, 7.04], [3.83, 3.74, 6.89], [3.1, 6.49, 6.89], [10.55, 5.74, 1.73], [1.2, 8.0, 2.85], [4.36, 2.55, 10.07], [4.55, 3.35, 2.18]], "In": [[4.0, 5.26, 9.88], [7.4, 10.18, 6.46], [6.76, 3.71, 5.06], [10.2, 10.11, 8.64], [2.31, 0.47, 1.31], [3.86, 9.2, 3.71], [9.58, 8.33, 0.48]], "O": [[10.69, 8.13, 9.36], [3.19, 4.74, 2.11], [2.83, 7.88, 8.38], [4.73, 3.08, 8.42], [7.58, 4.29, 10.59], [9.34, 9.87, 5.8], [1.97, 7.6, 6.06], [8.77, 8.88, 2.41], [3.16, 5.1, 7.96], [0.25, 9.02, 4.04], [7.73, 6.92, 4.29], [5.69, 6.43, 9.52], [3.5, 5.19, 5.59], [2.82, 3.56, 10.28], [5.18, 3.68, 0.46], [10.34, 0.82, 2.66], [7.05, 9.66, 4.22], [2.22, 9.6, 2.48], [5.48, 9.39, 2.07], [3.31, 9.92, 5.6], [0.13, 6.51, 3.28], [5.1, 2.86, 5.84], [9.82, 6.68, 6.14], [4.76, 0.49, 3.95], [7.73, 2.31, 6.66], [8.6, 2.74, 1.62], [8.62, 4.17, 4.32], [0.88, 1.81, 0.57], [5.21, 7.4, 4.06], [2.34, 9.71, 10.49], [9.24, 2.31, 9.81], [8.79, 6.11, 9.26], [4.63, 7.41, 6.75], [5.2, 9.44, 9.74], [0.17, 3.98, 2.51], [10.75, 1.26, 7.98], [0.34, 4.89, 0.17], [7.11, 8.21, 7.12], [9.86, 4.22, 7.8], [3.08, 2.26, 2.16], [6.93, 5.28, 6.49], [8.95, 6.35, 1.21], [0.85, 9.64, 7.15], [5.99, 2.2, 2.13], [5.34, 4.4, 3.48], [10.53, 2.19, 5.17], [7.67, 0.26, 1.15], [5.72, 0.38, 7.08], [3.3, 6.93, 0.18], [3.12, 10.64, 7.96], [2.82, 2.25, 6.46], [7.6, 8.44, 10.5], [8.09, 1.18, 3.95], [0.71, 7.53, 1.14], [8.14, 10.51, 8.48], [2.77, 7.35, 3.36], [6.14, 6.81, 1.47], [3.84, 0.98, 10.57], [10.06, 10.31, 10.71], [6.41, 1.64, 10.01]], "Sn": [[9.68, 1.3, 0.71], [7.33, 6.3, 10.67], [9.67, 2.49, 6.89], [4.27, 0.95, 5.85], [6.33, 7.01, 5.75], [0.07, 8.3, 5.89], [6.46, 0.43, 2.87], [7.01, 10.39, 10.13], [1.73, 3.54, 1.21], [1.75, 7.87, 10.12], [9.61, 2.68, 3.44], [9.51, 4.27, 9.81], [3.85, 5.76, 3.71], [9.34, 10.23, 3.8], [6.95, 8.03, 2.85]], "Zn": [[9.43, 5.95, 4.36], [5.56, 7.98, 8.38], [1.72, 1.13, 7.46], [4.83, 8.05, 0.6], [6.39, 2.11, 8.02], [8.64, 5.84, 7.38]]}}, "density": {"method": "The volume that VASP's r²SCAN+rVV10 gave after the learned potential's quench.", "known_error": "It was 4% from the measured density (root mean square) in 45 oxide glasses and dense films.", "g_per_cm3": 5.56}, "thermal_conductivity": {"method": "Calculated by the harmonic theory of Allen and Feldman, in r²SCAN+rVV10 without spin, by our plane-wave PAW DFT code. That relaxed the cell's atoms again at its volume, to 0.003 eV/Å, and found its force constants by perturbation theory, at 500 eV and Γ. They were interpolated to 4×4×4 wavevectors, with the long-ranged forces of the Born charges. A mode's diffusivity sums its couplings to the others by the heat flux, and we gave that sum's delta function a Gaussian's standard deviation of 1.2 meV, which is four spacings of the lower half of the modes. The modes have Bose–Einstein statistics, and the structure is frozen at every temperature. Anharmonicity, the long free paths of sound waves, any electrons' heat and a film's interfaces are left out.", "known_error": "It usually reads low, and it failed its check on films. For about 55 bulk oxide glasses at room temperature, it gave a median 0.8 of the measured value, and 0.65 to 1.1 for eight in ten. About a quarter of those were measured as diffusivities, which we multiplied by our own heat capacities. For 19 oxide and nitride films the median was 0.8 too, but that range was 0.5 to 1.6, and it predicted the changes between one laboratory's films no better than assuming none. In–Zn and In–Ga–Zn oxides read 0.45 to 0.75, and no oxide of Hf or Zr could be checked. Other temperatures are nearly unchecked, and the cold values can be much lower still, as Si₃N₄'s was at 100 K.", "at_300_k_w_per_m_k": 0.747, "along_x_y_and_z_at_300_k_w_per_m_k": [0.733, 0.814, 0.695], "by_temperature_w_per_m_k": {"100 K": 0.394, "150 K": 0.528, "200 K": 0.626, "250 K": 0.696, "300 K": 0.747, "400 K": 0.811, "500 K": 0.846, "600 K": 0.867}}, "dielectric_response": {"method": "Perturbation theory in r²SCAN+rVV10 by our DFT code, on a shifted 2×2×2 mesh, with the ions' part from the harmonic modes at Γ. One soft mode can dominate that part in a cell.", "known_error": "These weren't themselves checked against measurements. In 356 oxide cells both constants were a median 2% above those of a method in VASP, whose static constant erred by about 25% against measured oxides. That one was 1.6 to 1.8 times too high for five of nine films with much La or Zr, and only 0.4 to 0.6 of the four highest measured constants, those of Nb₂O₅, SrTa₂O₆, LaLuO₃ and a bismuth borate.", "electronic_dielectric_constant": 3.77, "static_dielectric_constant": 11.8, "mean_born_charges_e": {"Al": 2.92, "In": 3.22, "O": -1.98, "Sn": 3.81, "Zn": 2.13}}, "run_times": ["r²SCAN+rVV10 relaxation, perturbation theory with a field and Allen–Feldman sums in our DFT code (97 atoms): 515 s on 16 vCPUs (AMD EPYC)."]}